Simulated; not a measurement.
{"formula": "La2Bi4O9", "space_group": "C2", "property": "dielectric response", "method": {"name": "r²SCAN perturbation theory, at 0 K", "program": "dft", "known_error": "In our tests of r²SCAN on salts of Pb or Bi, without spin–orbit coupling, the static permittivity was typically 17% from the measured one and up to 68% (12 crystals), and no electronic permittivity under 10 was compared with a measurement."}, "notes": ["r²SCAN can greatly overstate the polar distortion of a salt of Pb or Bi, and the frequencies and the static permittivity may then be well off.", "The indices and the reflectance, at normal incidence, hold well below the gap and above the vibrations, and the polarisability is by Clausius and Mossotti's relation. A single permittivity is a mean over directions, and the single index and the reflectance follow from the mean electronic permittivity. The principal indices are listed lowest first, and the birefringence is their spread.", "Tensors have x along a and y in the plane of a and b, and a Born tensor is that of the atom at its site's listed position, with a row for each direction of the field. An element's sites are numbered in the structure's order.", "The listed frequencies are harmonic, at Γ and transverse, with each degenerate set given once. Stability away from Γ wasn't calculated.", "The static permittivity is for a cell that keeps its shape, so it leaves out any part from a piezoelectric strain.", "The remaining notes are on the crystal's structure and ground state.", "The gap in r²SCAN is typically 20 to 30% too narrow, by our tests."], "caution": "Some of these results are doubtful; see the notes after them.", "values": {"static_permittivity": 39.9, "electronic_permittivity": 5.5, "ionic_permittivity": 34.4, "refractive_index": 2.35, "principal_refractive_indices": [2.302, 2.341, 2.392], "birefringence": 0.091, "reflectance_below_the_gap": 0.162, "electronic_polarisability_Å3_per_formula_unit": 36.3, "static_permittivity_tensor": [[43.5, 0, 10.9], [0, 18.5, 0], [10.9, 0, 57.6]], "electronic_permittivity_tensor": [[5.3, 0, -0.05], [0, 5.48, 0], [-0.05, 0, 5.72]], "born_charges_e": [{"site": "La", "mean": 4.28, "tensor": [[4.69, 0.03, 0.17], [0.08, 4.08, 0.23], [0.16, 0.05, 4.07]]}, {"site": "Bi1", "mean": 4.0, "tensor": [[4.31, -0.51, -0.82], [-0.54, 3.9, -0.57], [-1.02, -0.64, 3.78]]}, {"site": "Bi2", "mean": 4.0, "tensor": [[3.36, 0.01, 0.62], [0.12, 3.83, -0.15], [0.83, -0.12, 4.81]]}, {"site": "O1", "mean": -3.07, "tensor": [[-2.76, 0, 0.2], [0, -3.14, 0], [0.08, 0, -3.32]]}, {"site": "O2", "mean": -2.89, "tensor": [[-2.24, -0.16, 0.38], [-0.23, -2.42, 0.7], [0.42, 0.9, -4.0]]}, {"site": "O3", "mean": -2.66, "tensor": [[-1.87, 0.08, -0.08], [0.12, -3.51, 0.13], [-0.11, 0.05, -2.61]]}, {"site": "O4", "mean": -2.6, "tensor": [[-3.52, 0.05, -0.28], [0.24, -2.06, 0.07], [-0.16, 0.13, -2.23]]}, {"site": "O5", "mean": -2.59, "tensor": [[-3.36, -0.07, -0.09], [-0.21, -2.25, 0.07], [-0.16, 0.06, -2.16]]}], "infrared_active_frequencies_cm-1": [58, 61, 64, 83, 84, 86, 90, 92, 95, 103, 112, 115, 147, 150, 153, 171, 196, 208, 209, 224, 252, 253, 269, 274, 295, 303, 319, 334, 336, 339, 344, 370, 377, 384, 389, 404, 431, 454, 486, 514, 547, 595], "permittivity_that_each_adds": [0.02, 6.62, 1.95, 0.05, 3.12, 0.0, 0.06, 6.59, 1.46, 0.15, 0.01, 0.05, 3.48, 0.0, 1.57, 0.01, 0.16, 1.37, 0.07, 0.32, 0.62, 0.68, 2.98, 1.51, 0.32, 0.0, 0.02, 0.01, 0.0, 0.01, 0.0, 0.21, 0.07, 0.08, 0.01, 0.07, 0.1, 0.19, 0.37, 0.01, 0.04, 0.0], "other_optical_frequencies_cm-1": [], "highest_polar_longitudinal_frequency_cm-1": 601}, "structure": {"cell": {"a": 18.259, "b": 4.041, "c": 6.92, "beta": 97.52}, "sites": [["La", "4c", 0.2437, 0, 0.751], ["Bi", "4c", 0.0774, 0.5328, 0.8745], ["Bi", "4c", 0.0857, 0.997, 0.347], ["O", "2a", 0, 0.9271, 0], ["O", "4c", 0.1024, 0.9452, 0.6813], ["O", "4c", 0.1066, 0.5106, 0.2102], ["O", "4c", 0.1959, 0.4992, 0.9106], ["O", "4c", 0.2016, 0.0071, 0.3874]], "relaxed_in": "r²SCAN", "starting_structure": "a calculated one from the Alexandria database"}, "ground_state": {"method": "r²SCAN", "program": "dft", "energy_above_hull_meV_per_atom": 58, "magnetic_order": "none"}, "notes_on_the_results": {"notes": ["The k-mesh may be coarse for the vibrations. It wasn't refined further, since a small error in their forces would change the static permittivity by under 4%.", "Of the 34.4 that the ions add to the mean permittivity, 6.62 comes from the vibration at 61 cm⁻¹ (kinetic energy 78% Bi and 16% O), 6.59 from that at 92 cm⁻¹ (46% Bi, 30% O and 25% La) and 3.48 from that at 147 cm⁻¹ (71% O and 21% Bi). The polar vibrations' mean frequency, weighted by what each adds and taken over inverse squares, is 92 cm⁻¹.", "The lowest optical vibration's kinetic energy is 96% Bi, and the highest one's 95% O."]}, "run_times": {"this_property": ["r²SCAN DFPT Γ-point phonons, permittivity and Born charges with their ground state (15 atoms, 80 k-points, further k-points of its own for the field's response): 3.6 min on 4 vCPUs (AMD EPYC 9R45)."]}}